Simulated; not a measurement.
{"material": "amorphous SiO₂/largely crystalline HfO₂ with an oxide layer of 50% Ge and 50% In", "family": "dipole layers between amorphous silica and largely crystalline hafnia", "design": {"dopant": "In", "codopant": "Ge", "share": 50}, "added_cations_1e14_per_cm2": {"Ge": 3.63, "In": 3.63}, "method": "Learned potentials made this structure. NEP89 quenched the two films, and PET-MAD relaxed them, and then, with every mass set to 25 u, melted the middle of the stack at 5000 K, held it at 3200 K for 4.5 ps, cooled it to 1400 K in 9 ps and then to 100 K, and relaxed it. r²SCAN at 500 eV (PAW, Γ point, dipole correction) then relaxed it for up to 12 steps, towards 0.12 eV/Å. Atoms tagged 0 stayed where the potentials put them, and those tagged 2 moved as one body. The undoped stacks' and crystalline oxides' values were calculated beforehand in the DFT code, with the same PAW files. A threshold shift is the vacuum step of a blank, which is the same stack with a layer of HfO₂, less this stack's.", "check_against_measurements": "This method missed its check: for six elements, differences between mean shifts were 0.32 V off, where 0.25 was allowed and predicting no change gives 0.44. That supports a large change's direction, and not its size. The other quantities are unchecked. No measured shift was compared for Ge. No measured shift was compared for In.", "limits": "There is no silicon channel, gate metal or fixed charge, and the layer was put at the interface by hand. The potentials have no explicit long-range electrostatics. PET-MAD's energies favour large dipoles more than r²SCAN's do, so it probably exaggerates differences between layers. The slab's free faces can set its gap. The melt's height is fixed by an assumed volume for each oxide, which the added thickness mostly repeats.", "note": "This is one small glass. Its step scatters from glass to glass by 0.6 to 1.2 V, depending on the layer, so only the mean of many is a prediction. A state's shares are as the DFT code divides it among the atoms, and another division would give other shares.", "zero_of_the_shifts": "The blank only adds HfO₂ to HfO₂, which should shift nothing, yet its vacuum step lies 0.26 ± 0.05 V from that of the stack with no layer, for an unknown cause. So the zero of these shifts is unsure by about that much, and those from the blank were mostly more negative than the measured ones. This layer's mean shift is negative from the blank and positive from the stack with no layer, so the calculation doesn't show which way it moves a threshold.", "threshold_shift_of_all_cells_V": {"mean": -0.031, "standard_error": 0.067, "cells": 126, "mean_from_the_stack_with_no_layer": 0.234}, "r2SCAN": {"vacuum_step_hafnia_less_silica_eV": -1.227, "slab_gap_eV": 3.609, "highest_filled_state_shares": {"O": 0.95, "Si": 0.0, "Hf": 0.05, "Ge": 0.0, "In": 0.0}, "lowest_empty_state_shares": {"O": 0.59, "Si": 0.02, "Hf": 0.1, "Ge": 0.08, "In": 0.21}, "threshold_shift_V": 0.343, "largest_force_left_eV_per_angstrom": 0.077, "dopants": {"Ge": {"effective_coordination_number": 3.95, "oxygen_bond_angstrom": 1.75, "share_of_its_oxygens_on_Si": 0.21, "share_of_its_oxygens_on_Hf": 0.43}, "In": {"effective_coordination_number": 4.92, "oxygen_bond_angstrom": 2.129, "share_of_its_oxygens_on_Si": 0.12, "share_of_its_oxygens_on_Hf": 0.71}}, "Si_O_Si_bridges": 46, "oxygens_on_one_Si": 4, "O_O_bonds": 0}, "structure_from_the_learned_potentials": {"cell_angstrom": [10.5, 10.5, 29.0], "elements": "O Si O O O O Si O O O Si O O Si O O Si Si Si O O Si O O O Si Si O Si O O O Si O O Si Si O O Si O Si O Si O O O O Si Si O O Si O O Si O O Si O O O O O O O Si O O O Si O O O Hf O O O O O Hf O O Hf O O Hf O O O Hf O O O Hf O O O Hf O Hf O O O O O O O O O O O Hf O O Hf Hf Hf O O Hf O O Hf Hf Hf Hf Hf Hf Hf O O O Hf Hf Hf O O O O O O Hf O O O O Ge O O O O In O Ge O In O O O Ge In In Ge O O", "tags": "0100100010110011011101001011001101001001100010000001001000010111011011111122122211121122122121122121112221121222221121222221212221111111211112121111111111111111111111", "positions_angstrom": [[7.891, 5.193, 6.348], [9.33, 1.762, 10.391], [6.822, 0.282, 8.078], [1.609, 0.13, 8.029], [1.809, 1.734, 10.32], [0.536, 1.276, 5.907], [8.693, 3.921, 7.013], [8.406, 7.182, 8.05], [2.853, 9.402, 11.86], [0.491, 7.145, 7.942], [8.892, 4.615, 10.126], [7.807, 1.733, 9.884], [2.058, 3.404, 5.399], [9.74, 7.282, 8.988], [9.66, 6.072, 10.12], [6.975, 8.789, 9.895], [4.563, 2.6, 8.287], [1.797, 8.407, 12.603], [1.889, 5.473, 11.62], [7.354, 4.628, 10.565], [5.439, 8.671, 7.782], [9.568, 9.348, 11.289], [3.94, 5.146, 5.26], [1.858, 6.798, 5.669], [2.213, 5.882, 10.029], [4.308, 0.776, 5.958], [6.012, 5.379, 11.062], [0.318, 8.729, 12.086], [6.03, 9.64, 8.932], [7.02, 7.79, 5.876], [5.405, 8.941, 12.004], [3.5, 1.703, 12.34], [7.302, 1.797, 8.344], [9.74, 8.701, 9.794], [4.41, 7.724, 5.514], [0.564, 7.515, 6.346], [6.822, 8.356, 11.453], [9.622, 7.086, 5.718], [4.414, 2.258, 5.21], [3.018, 2.579, 11.05], [9.615, 0.489, 11.371], [1.221, 1.483, 8.831], [6.127, 2.892, 8.385], [3.434, 6.524, 5.996], [5.473, 4.629, 12.381], [3.928, 3.719, 7.333], [5.436, 10.142, 5.601], [4.317, 1.161, 7.55], [8.194, 6.815, 6.469], [3.628, 3.622, 5.744], [8.135, 2.38, 7.06], [0.498, 5.132, 12.396], [0.884, 2.815, 6.328], [3.536, 6.479, 7.606], [10.13, 1.425, 9.031], [1.424, 10.497, 6.407], [8.848, 4.271, 8.573], [2.868, 0.084, 5.67], [5.616, 8.594, 6.165], [9.605, 3.311, 10.878], [0.703, 9.109, 6.088], [6.645, 6.783, 11.584], [2.643, 4.031, 11.657], [4.797, 10.217, 9.878], [10.112, 3.799, 6.239], [4.058, 2.696, 9.82], [3.6, 6.426, 9.284], [1.507, 2.741, 7.844], [4.896, 5.575, 9.866], [8.214, 8.886, 12.08], [4.17, 9.132, 10.94], [3.817, 7.892, 9.953], [3.145, 0.816, 20.133], [6.749, 3.325, 19.353], [10.174, 0.6, 22.261], [8.426, 9.984, 21.974], [10.113, 0.807, 20.115], [6.674, 9.662, 23.786], [8.425, 7.26, 21.782], [8.422, 2.011, 21.774], [6.716, 9.942, 18.038], [1.16, 3.697, 17.715], [1.573, 8.79, 14.22], [4.923, 8.514, 23.363], [10.154, 6.315, 20.06], [3.302, 8.558, 16.98], [1.423, 8.516, 23.367], [1.423, 4.738, 21.976], [0.528, 5.7, 15.26], [4.923, 9.985, 21.971], [8.423, 3.262, 23.36], [8.645, 9.09, 18.531], [8.424, 4.735, 21.974], [1.11, 9.05, 19.16], [8.16, 7.366, 19.654], [3.175, 1.969, 23.73], [3.178, 7.22, 23.739], [8.321, 6.102, 18.151], [6.674, 5.849, 22.265], [6.087, 8.659, 16.729], [10.279, 10.281, 18.324], [8.551, 5.558, 13.577], [4.921, 4.737, 21.975], [6.67, 7.221, 23.734], [6.673, 1.97, 23.728], [3.141, 5.993, 20.176], [10.121, 3.49, 19.71], [4.92, 7.262, 21.779], [4.843, 0.426, 18.202], [4.921, 2.011, 21.774], [10.17, 1.968, 23.733], [1.423, 9.986, 21.974], [3.173, 0.6, 22.259], [1.42, 7.264, 21.784], [1.559, 0.94, 18.078], [8.454, 2.214, 19.638], [8.425, 8.514, 23.365], [10.081, 4.94, 18.28], [3.172, 9.662, 23.787], [1.42, 2.013, 21.777], [4.922, 3.262, 23.36], [10.175, 9.66, 23.79], [10.171, 7.218, 23.742], [1.594, 7.208, 19.694], [10.173, 5.852, 22.268], [1.603, 2.396, 19.502], [1.422, 3.264, 23.362], [6.675, 0.598, 22.259], [3.172, 5.852, 22.267], [4.898, 7.07, 19.762], [9.688, 0.544, 15.022], [4.669, 1.14, 14.876], [6.847, 0.816, 19.936], [4.993, 2.114, 19.45], [4.856, 7.128, 16.392], [8.802, 2.192, 15.862], [6.673, 4.41, 23.788], [0.58, 9.359, 16.518], [6.679, 6.074, 20.227], [5.25, 3.002, 17.25], [9.078, 1.357, 17.837], [10.173, 4.409, 23.79], [3.016, 9.97, 18.474], [3.171, 4.41, 23.79], [9.945, 3.305, 14.632], [3.364, 3.233, 19.412], [1.032, 6.431, 17.894], [10.105, 4.921, 13.933], [8.686, 3.796, 17.187], [7.035, 0.906, 16.507], [3.436, 8.464, 19.709], [1.906, 0.992, 14.714], [6.728, 4.774, 13.967], [3.171, 6.191, 15.748], [5.764, 1.973, 15.927], [6.135, 5.699, 15.694], [1.574, 7.494, 16.104], [5.081, 6.085, 18.029], [7.008, 2.901, 14.975], [3.172, 3.49, 14.615], [0.73, 10.272, 15.007], [6.713, 4.683, 17.607], [2.12, 4.405, 16.051], [3.276, 1.869, 14.071], [2.319, 6.875, 12.43], [6.369, 8.481, 19.468]]}, "structure_after_r2SCAN": {"cell_angstrom": [10.5, 10.5, 29.0], "elements": "O Si O O O O Si O O O Si O O Si O O Si Si Si O O Si O O O Si Si O Si O O O Si O O Si Si O O Si O Si O Si O O O O Si Si O O Si O O Si O O Si O O O O O O O Si O O O Si O O O Hf O O O O O Hf O O Hf O O Hf O O O Hf O O O Hf O O O Hf O Hf O O O O O O O O O O O Hf O O Hf Hf Hf O O Hf O O Hf Hf Hf Hf Hf Hf Hf O O O Hf Hf Hf O O O O O O Hf O O O O Ge O O O O In O Ge O In O O O Ge In In Ge O O", "tags": "0100100010110011011101001011001101001001100010000001001000010111011011111122122211121122122121122121112221121222221121222221212221111111211112121111111111111111111111", "positions_angstrom": [[7.891, 5.193, 6.348], [9.34, 1.737, 10.387], [6.822, 0.282, 8.078], [1.609, 0.13, 8.029], [1.815, 1.742, 10.318], [0.536, 1.276, 5.907], [8.693, 3.921, 7.013], [8.406, 7.182, 8.05], [2.821, 9.418, 11.638], [0.491, 7.145, 7.942], [8.963, 4.602, 10.124], [7.815, 1.737, 9.883], [2.058, 3.404, 5.399], [9.74, 7.282, 8.988], [9.702, 6.07, 10.101], [6.977, 8.798, 9.898], [4.563, 2.6, 8.287], [1.869, 8.371, 12.426], [2.03, 5.439, 11.527], [7.44, 4.62, 10.602], [5.439, 8.671, 7.782], [9.578, 9.317, 11.291], [3.94, 5.146, 5.26], [1.858, 6.798, 5.669], [2.325, 5.796, 9.943], [4.308, 0.776, 5.958], [6.063, 5.353, 11.005], [0.338, 8.654, 12.048], [6.03, 9.64, 8.932], [7.02, 7.79, 5.876], [5.402, 8.927, 11.993], [3.617, 1.61, 12.24], [7.302, 1.797, 8.344], [9.724, 8.702, 9.784], [4.41, 7.724, 5.514], [0.564, 7.515, 6.346], [6.832, 8.346, 11.447], [9.622, 7.086, 5.718], [4.414, 2.258, 5.21], [3.061, 2.539, 11.035], [9.621, 0.454, 11.358], [1.221, 1.483, 8.831], [6.127, 2.892, 8.385], [3.434, 6.524, 5.996], [5.53, 4.581, 12.308], [3.928, 3.719, 7.333], [5.436, 10.142, 5.601], [4.317, 1.161, 7.55], [8.194, 6.815, 6.469], [3.628, 3.622, 5.744], [8.135, 2.38, 7.06], [0.611, 5.161, 12.223], [0.884, 2.815, 6.328], [3.536, 6.479, 7.606], [10.131, 1.408, 9.023], [1.424, 10.497, 6.407], [8.848, 4.271, 8.573], [2.868, 0.084, 5.67], [5.616, 8.594, 6.165], [9.65, 3.281, 10.865], [0.703, 9.109, 6.088], [6.651, 6.772, 11.562], [2.758, 3.992, 11.674], [4.807, 10.228, 9.854], [10.112, 3.799, 6.239], [4.072, 2.684, 9.803], [3.695, 6.386, 9.237], [1.507, 2.741, 7.844], [5.0, 5.529, 9.771], [8.226, 8.854, 12.085], [4.207, 9.113, 10.877], [3.935, 7.834, 9.927], [3.665, 0.775, 19.798], [7.221, 3.3, 19.082], [10.711, 0.562, 21.917], [8.964, 9.946, 21.63], [10.652, 0.815, 19.8], [7.212, 9.624, 23.442], [8.962, 7.222, 21.438], [8.959, 1.972, 21.43], [7.239, 9.896, 17.762], [1.645, 3.634, 17.423], [1.852, 8.798, 14.013], [5.46, 8.476, 23.019], [10.679, 6.263, 19.712], [3.732, 8.571, 16.605], [1.96, 8.478, 23.023], [1.96, 4.699, 21.632], [0.868, 5.679, 15.082], [5.46, 9.947, 21.627], [8.96, 3.223, 23.016], [9.158, 9.028, 18.256], [8.961, 4.697, 21.63], [1.636, 8.996, 18.86], [8.69, 7.312, 19.321], [3.712, 1.931, 23.386], [3.715, 7.182, 23.395], [8.84, 6.07, 17.793], [7.211, 5.811, 21.921], [6.549, 8.614, 16.472], [10.781, 10.225, 18.085], [8.801, 5.55, 13.489], [5.458, 4.699, 21.631], [7.207, 7.183, 23.39], [7.21, 1.931, 23.384], [3.684, 5.957, 19.848], [10.616, 3.463, 19.409], [5.457, 7.223, 21.435], [5.358, 0.372, 17.892], [5.458, 1.972, 21.43], [10.707, 1.93, 23.389], [1.96, 9.948, 21.63], [3.71, 0.562, 21.915], [1.957, 7.225, 21.44], [2.048, 0.885, 17.771], [8.946, 2.214, 19.283], [8.962, 8.475, 23.021], [10.58, 4.896, 17.971], [3.709, 9.624, 23.443], [1.957, 1.975, 21.433], [5.459, 3.223, 23.016], [10.712, 9.622, 23.446], [10.708, 7.18, 23.398], [2.143, 7.161, 19.366], [10.71, 5.813, 21.924], [2.094, 2.347, 19.188], [1.959, 3.226, 23.018], [7.212, 0.56, 21.915], [3.709, 5.814, 21.923], [5.43, 7.047, 19.426], [10.054, 0.522, 14.652], [5.104, 1.032, 14.612], [7.376, 0.779, 19.598], [5.479, 2.075, 19.134], [5.312, 7.125, 16.028], [9.187, 2.118, 15.603], [7.21, 4.372, 23.444], [0.898, 9.311, 16.275], [7.202, 6.017, 19.864], [5.729, 2.938, 16.993], [9.538, 1.238, 17.516], [10.71, 4.371, 23.446], [3.529, 9.946, 18.133], [3.708, 4.372, 23.446], [10.317, 3.278, 14.413], [3.854, 3.194, 19.114], [1.598, 6.345, 17.581], [10.359, 4.919, 13.812], [9.112, 3.668, 17.018], [7.478, 0.839, 16.199], [3.966, 8.417, 19.331], [2.324, 0.945, 14.744], [6.995, 4.68, 13.715], [3.592, 6.223, 15.355], [6.184, 1.898, 15.662], [6.557, 5.645, 15.448], [1.996, 7.5, 15.831], [5.493, 6.088, 17.681], [7.402, 2.836, 14.697], [3.706, 3.404, 14.529], [1.077, 10.263, 14.808], [7.164, 4.675, 17.35], [2.586, 4.463, 15.81], [3.644, 1.79, 13.978], [2.458, 6.866, 12.286], [6.903, 8.446, 19.186]]}, "run_times": ["melt and quench of 2 cells with the learned potential PET-MAD, 64 runs (166 atoms): 2,093 to 8,731 s each on 4 vCPUs (AMD EPYC, Intel Xeon).", "r²SCAN relaxation, 128 runs (166 atoms): 123 to 1,197 s each on 16 vCPUs (AMD EPYC, Intel Xeon).", "HSE06 single point, 4 runs (166 atoms): 577 to 977 s each on 16 vCPUs (AMD EPYC, Intel Xeon)."]}